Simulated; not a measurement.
{"formula": "InSn4As5", "space_group": "R3m", "property": "Mössbauer parameters", "of": {"nucleus": "119Sn"}, "method": {"name": "r²SCAN+rVV10", "program": "dft", "known_error": "In our tests its isomer shifts missed 27 measured ones by 0.12 mm/s on average, and its splittings were typically a quarter off, and too large for tin(II)."}, "notes": ["The parameters are for atoms at rest. Velocities are for the γ ray of 23.87 keV. The splitting has the sign of eQVzz, for the excited level's tabulated quadrupole moment Q of −132 mb (Stone, IAEA, INDC(NDS)-0833, 2021). A site's number counts its element's sites in the structure's order.", "The isomer shift is against CaSnO₃ or SnO₂, from the density at the nucleus by a straight line that is fitted to the measured shifts of 27 sites. How well it ranks similar crystals hasn't been tested.", "Spin–orbit coupling is left out, which can move the gradients at and beside In and Sn. In our tests it moved some heavy elements' by next to nothing, and Bi's in Bi₂Se₃ by over half."], "caution": "The crystal's structure or ground state is in some doubt; see the notes after the results.", "structure": {"cell": {"a": 4.119, "c": 65.685}, "sites": [["In", "3a", 0, 0, 0], ["Sn", "3a", 0, 0, 0.1947], ["Sn", "3a", 0, 0, 0.3887], ["Sn", "3a", 0, 0, 0.6074], ["Sn", "3a", 0, 0, 0.8017], ["As", "3a", 0, 0, 0.155], ["As", "3a", 0, 0, 0.3492], ["As", "3a", 0, 0, 0.546], ["As", "3a", 0, 0, 0.7399], ["As", "3a", 0, 0, 0.9606]], "relaxed_in": "r²SCAN+rVV10", "starting_structure": "a calculated one from the Alexandria database"}, "values": {"sites": {"Sn1": {"isomer_shift_mm_per_s": 1.85, "quadrupole_splitting_mm_per_s": -0.1, "Vzz_1e21_V_per_m2": 1.21, "asymmetry": 0, "Vzz_axis": "along c (towards a neighbouring As)"}, "Sn2": {"isomer_shift_mm_per_s": 1.82, "quadrupole_splitting_mm_per_s": -0.06, "Vzz_1e21_V_per_m2": 0.72, "asymmetry": 0, "Vzz_axis": "along c (towards a neighbouring As)"}, "Sn3": {"isomer_shift_mm_per_s": 2.86, "quadrupole_splitting_mm_per_s": 1.05, "Vzz_1e21_V_per_m2": -12.6, "asymmetry": 0, "Vzz_axis": "along c"}, "Sn4": {"isomer_shift_mm_per_s": 2.86, "quadrupole_splitting_mm_per_s": 1.04, "Vzz_1e21_V_per_m2": -12.6, "asymmetry": 0, "Vzz_axis": "along c"}}, "mean_isomer_shift_mm_per_s": 2.35}, "ground_state": {"method": "r²SCAN+rVV10", "program": "dft", "energy_above_hull_meV_per_atom": 106, "magnetic_order": "none"}, "notes_on_the_results": {"notes": ["By Löwdin's projections, Sn1's valence shell holds 1.34 s and 2.24 p electrons, of which the p orbital along the axis of Vzz holds 0.73 electrons, and the two across it 0.76 each on average; Sn3's valence shell holds 1.71 s and 2.11 p electrons, of which the p orbital along the axis of Vzz holds 0.89 electrons, and the two across it 0.61 each on average; Sn4's valence shell holds 1.71 s and 2.12 p electrons, of which the p orbital along the axis of Vzz holds 0.89 electrons, and the two across it 0.61 each on average. These counts move charge from anions to cations, so they compare only between sites with like neighbours, and to about 0.03 electron. In our tests such counts followed large changes of a gradient, but not always those of about 10%. In a few test crystals an s electron was worth about +3.6 mm/s of shift, and a p electron −0.4.", "The remaining notes are on the crystal's structure and ground state.", "In r²SCAN+rVV10, a gap as narrow as this crystal's is often half the real one, or less."]}, "run_times": {"this_property": ["r²SCAN+rVV10 single point with electric field gradients (10 atoms, 169 k-points): 46 s on 4 vCPUs (AMD EPYC).", "r²SCAN+rVV10 single point (10 atoms, 169 k-points): 57 s on 4 vCPUs (AMD EPYC).", "Together these used 6.9 vCPU-minutes."]}}